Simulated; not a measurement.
{"formula": "La2Mg6Zn3", "space_group": "P-62m", "property": "optical response and colour of a metal", "method": {"name": "r²SCAN", "program": "dft", "known_error": "In our tests on 21 metals, its reflectance near 633 nm missed the measured one by 4 percentage points in the median, but by 19 to 28 in copper, TiN and AuAl₂, and in an earlier test by 38 in VN."}, "notes": ["The spectrum is that of independent particles, without local fields or spin–orbit coupling. The free electrons' damping isn't calculated, but taken as 0.1 eV. The transitions between bands are smeared by 0.1 eV, and their lifetimes, which would smooth peaks and dips, are left out.", "A reflectance is a flat surface's at normal incidence, and the colour is that of its mirror reflection in daylight. They and ε are means over polarisations. The film is free-standing and has that mean ε, and the sunlight is AM1.5G. The sphere is far smaller than the wavelength, and a value for a range is a mean over photon energy.", "r²SCAN misplaces the f levels of La, so the transitions from or to them are unreliable.", "The lowest plasmon is taken as the first energy at which ε₁ rises through zero with an ε₂ under 2, or under 5 if that zero is sharp. The strongest peak of energy loss can lie far higher. Over 8 eV ε₁ often grazes zero, so the plasmon can be many eV wide, and another zero could have counted. Its energy hasn't been tested against measurement."], "structure": {"cell": {"a": 8.601, "c": 4.176}, "sites": [["La", "2c", "1/3", "2/3", 0], ["Mg", "3f", 0.2029, 0, 0], ["Mg", "3g", 0.702, 0, 0.5], ["Zn", "3g", 0.3911, 0, 0.5]], "relaxed_in": "r²SCAN", "starting_structure": "a calculated one from the Alexandria database"}, "values": {"unscreened_plasma_energy_of_free_electrons_eV": 3.53, "least_unscreened_plasma_energy_over_polarisations_eV": 2.83, "polarisation_of_plasmon_and_onset": "along c", "lowest_plasmon_eV": 11.23, "interband_onset_eV": null, "reflectance_percent": {"450 nm": 56, "550 nm": 66, "633 nm": 66, "650 nm": 66}, "permittivity_at_633_nm": {"ε1": -11, "ε2": 16}, "interband_ε2": {"0.5 eV": 103, "0.75 eV": 77, "1 eV": 52, "1.25 eV": 27, "1.5 eV": 19, "2 eV": 15, "3 eV": 8.3, "5 eV": 3.1}, "plasmonic_quality_−ε1/ε2_at_633_nm": 0.67, "colour_CIELAB": {"L*": 85, "a*": -3, "b*": 7, "C*": 8}, "sunlight_absorbed_by_an_opaque_piece_percent": 31, "daylight_through_a_10_nm_film_percent": 30, "width_of_hyperbolic_range_eV": 0.0, "absorption_of_a_small_sphere_in_water_um2_per_um3": {"400 to 700 nm": 23, "700 to 1350 nm": 4.4}, "mean_interband_ε2_from_800_to_2500_nm": 52}, "ground_state": {"method": "r²SCAN", "program": "dft", "energy_above_hull_meV_per_atom": 91, "magnetic_order": "none"}, "notes_on_the_results": {"notes": ["The free electrons' plasma energy is 3.53 eV (2.8 across c and 4.6 along c). The plasmon is given for light polarised along c, where the crystal conducts best. With the transitions between bands, the lowest plasmon lies at 11.23 eV, where that polarisation's ε₁ rises through zero and ε₂, with the free electrons' part, is 0.23.", "Up to 8 eV, the mean ε₂ of the transitions between bands has a local peak of 11 at 3.4 eV. For light polarised along c, the ε₂ of the transitions between bands is already over 1 at 0.3 eV, the lowest energy that is looked at, so no onset is given. A clear window, in which it stays under 1 just above the plasmon, is looked for only where the plasmon lies under 5 eV.", "At 633 nm, depending on the polarisation, it reflects 63% across c and 72% along c, a contrast of 9 points.", "The absorption of a small sphere of it in water has no strong, clear peak between 0.5 and 5 eV, but rises to 167 μm² per μm³ by 5 eV. The sphere's plasmon needs ε₁ near −3.5 and a small ε₂."]}, "run_times": {"this_property": ["r²SCAN single point with independent-particle optics (11 atoms, 275 k-points, 160 bands, k·p interpolation between the k-points): 88 s on 4 vCPUs (AMD EPYC)."]}}